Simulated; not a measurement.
{"reaction": "TaCl3(NMe2)2 → TaCl3(NMe2) + NMe2", "what": "Loss of NMe2 from trichlorobis(dimethylamido)tantalum as a radical, in the gas", "ligands": {"NMe2": "dimethylamido"}, "about": "Each species is calculated as one uncharged molecule in vacuum, in its lowest form found, whatever its form in a real solid, liquid or vapour. Molecules are chosen to fill series, and some have never been made.", "series": ["Loss of X from TaCl3X2 as a radical, in the gas", "Loss of NMe2 from Ta(NMe2)ₙCl₅₋ₙ as a radical, in the gas"], "method": {"program": "The DFT code, in Gaussian basis sets, with all electrons and scalar relativity (X2C).", "structures": "Shapes, conformers and spins were searched with the learned potential OrbMol-v2. The lowest few of each spin were then relaxed in PBE0-D3(BJ), which also gave the harmonic vibrations. That used x2c-TZVPPall on C and H, and the energies' basis on other atoms.", "energies": "Single points on those structures, each with a search for lower electronic states, in x2c-TZVPPall (quadruple zeta from K on) with added diffuse functions, and with no counterpoise correction. Open shells are unrestricted, and so is a singlet where that lowers it. Each species has the spin that is lowest in ωB97M-V, which is the main method. ωB97M(2) is a double hybrid. Its second-order term can fail badly for a partly filled d shell, above all in the first row.", "CCSD(T)": "On restricted Hartree–Fock orbitals, in x2c-TZVPPall, plus MP2's change on going to x2c-QZVPPall with added diffuse functions. Hf to Hg instead have cc-pwCVTZ-PP and cc-pwCVQZ-PP, with core potentials. The valence is correlated, with any shells just under it, and the rest is frozen. It isn't extrapolated to a complete basis.", "thermal_terms": "An ideal gas at 1 bar, of rigid rotors with PBE0-D3(BJ)'s unscaled harmonic vibrations. The entropy of modes under about 100 cm⁻¹ is damped by Grimme's formula. Only one conformer counts, so entropies and free energies of floppy molecules are rough. All the methods share these terms, and the spin–orbit shift.", "charges_and_bond_orders": "Intrinsic charges and spin populations come from the DFT code's own form of intrinsic atomic orbitals, and bond orders are Wiberg–Mayer indices in similar orbitals.", "spin_orbit_coupling": "Its shift is that of self-consistent two-component PBE0, in a triple-zeta basis with spin–orbit core potentials on heavy atoms. A light degenerate radical has its first-order lowering instead, and a free F, Cl or Br atom has its hydride's shift plus that lowering (an atom's from the DFT code's built-in PBE atom)."}, "check_against_measurements": "This reaction counts as unchecked, as the check had too few cases like it. On 30 measured transition metals' bond enthalpies (nearly all to F, Cl or methyl, and none of them to Zr or Hf), ωB97M-V is off by a mean of 18 kJ/mol (4.8%), and passes the marks that were set beforehand.", "check_of_the_search": "Of 139 random reactions that were searched again, with 2.5 times the effort and other random starts, 0 of 263 species and 2 of 32 saddles came out over 4 kJ/mol lower. The largest fall in a barrier was 41 kJ/mol (13%). The reaction enthalpies moved by a mean of 0.1 kJ/mol (0.04%). That leaves out 1 whose repeat hadn't ended.", "products_less_reactants": {"enthalpy_at_298_K_kJ_per_mol": {"ωB97M-V": 288.0, "PBE0-D3(BJ)": 286.0, "r²SCAN-D4": 284.2, "ωB97M(2)": 309.5, "CCSD(T)": 307.9}, "agreement": "The 5 values agree on its sign. They span 25 kJ/mol, or 9% of ωB97M-V's.", "its_parts_kJ_per_mol": {"ωB97M-V electronic energy": 301.8, "spin–orbit shift": -1.4, "PBE0-D3(BJ) zero-point energy": -14.1, "heating to 298 K": 1.7}, "PBE0-D3(BJ)_entropy_at_298_K_J_per_mol_K": 192, "ωB97M-V_Gibbs_energy_at_1_bar_kJ_per_mol": {"298 K": 231, "500 K": 192, "700 K": 154}, "D3(BJ)_dispersion's_part_of_PBE0's_value_kJ_per_mol": 23.1}, "the_broken_bond_in_PBE0-D3(BJ)": {"ligand": "NMe2", "distances_Å": {"Ta–N": 1.929}, "bond_order": 1.18, "relaxed_force_constant_N_per_m": 391, "ligand's_intrinsic_charge_e": -0.09, "ligand's_Bader_charge_e": -0.37, "electronic_energy_to_part_the_unrelaxed_fragments_kJ_per_mol": 401, "their_relaxation_afterwards_kJ_per_mol": {"the rest": -98, "the ligand": -3}}, "ceilings_on_the_rate": {"method": "A rough ceiling, as no path was searched: the equilibrium constant, times the rate at which the two products would rejoin if every collision of hard spheres 5 Å across did so, and at most kT/h. A barrier to rejoining, a change of spin or the need to line up makes the real rate lower, perhaps by powers of ten. It's the forward rate alone, in the high-pressure limit, so a small molecule at a reactor's pressure can be far slower, and a surface far faster. The rates aren't checked against measurements, and an error of 10 kJ/mol changes one 8-fold at 300 °C. The methods share their entropies, whose error can be tenfold too, and isn't in the spread.", "200 °C": {"log10_of_the_rate_per_s": {"ωB97M-V": -12.0, "PBE0-D3(BJ)": -11.7, "r²SCAN-D4": -11.5, "ωB97M(2)": -14.3, "CCSD(T)": -14.2}, "spread_across_methods_in_powers_of_ten": 2.8, "in_ωB97M-V": {"set_by": "the products' parting", "ΔH_kJ_per_mol": 286, "log10_of_the_prefactor_of_exp(−ΔH/RT)_per_s": 19.6}}, "300 °C": {"log10_of_the_rate_per_s": {"ωB97M-V": -6.5, "PBE0-D3(BJ)": -6.3, "r²SCAN-D4": -6.1, "ωB97M(2)": -8.4, "CCSD(T)": -8.3}, "spread_across_methods_in_powers_of_ten": 2.3, "in_ωB97M-V": {"set_by": "the products' parting", "ΔH_kJ_per_mol": 285, "log10_of_the_prefactor_of_exp(−ΔH/RT)_per_s": 19.5}}, "400 °C": {"log10_of_the_rate_per_s": {"ωB97M-V": -2.6, "PBE0-D3(BJ)": -2.5, "r²SCAN-D4": -2.3, "ωB97M(2)": -4.3, "CCSD(T)": -4.2}, "spread_across_methods_in_powers_of_ten": 2.0, "in_ωB97M-V": {"set_by": "the products' parting", "ΔH_kJ_per_mol": 284, "log10_of_the_prefactor_of_exp(−ΔH/RT)_per_s": 19.4}}}, "species": [{"species": "TaCl3(NMe2)2", "name": "trichlorobis(dimethylamido)tantalum", "formula": "C4H12Cl3N2Ta", "spin": "singlet", "starts_relaxed": {"by the learned potential": 32, "by DFT, until clearly higher": 2}, "in_PBE0-D3(BJ)": {"bonds_to_the_centre": [{"ligand": "Cl", "count": 2, "distances_Å": {"Ta–Cl": 2.379}, "bond_order": 0.77, "relaxed_force_constant_N_per_m": 175, "ligand's_intrinsic_charge_e": -0.43}, {"ligand": "Cl", "count": 1, "distances_Å": {"Ta–Cl": 2.317}, "bond_order": 0.93, "relaxed_force_constant_N_per_m": 222, "ligand's_intrinsic_charge_e": -0.35}, {"ligand": "NMe2", "count": 2, "distances_Å": {"Ta–N": 1.929}, "bond_order": 1.18, "relaxed_force_constant_N_per_m": 391, "ligand's_intrinsic_charge_e": -0.09}], "angles_degrees": {"Cl–Ta–Cl": [87, 91, 178], "Cl–Ta–N": [89, 92, 121], "N–Ta–N": [118]}, "centre's_charge_e": {"intrinsic": 1.4, "Bader": 2.62}, "dipole_moment_D": 3.96, "highest_filled_level_eV": -7.17, "orbital_gap_eV": 4.91, "zero_point_energy_kJ_per_mol": 441.1, "entropy_at_298_K_J_per_mol_K": 533, "strongest_harmonic_infrared_bands_[cm⁻¹,km/mol]": [[328, 157], [985, 203], [1304, 65], [3015, 193], [3074, 65]], "atoms_Å": "Ta 0.000 0.000 0.000; Cl -0.678 1.570 -1.653; Cl 0.596 -1.571 1.692; Cl -2.176 -0.148 0.783; C 1.488 -0.838 -2.511; N 0.630 -1.167 -1.401; C 0.079 -2.505 -1.475; H 2.315 -1.553 -2.577; H 0.926 -0.863 -3.452; H 1.906 0.162 -2.404; H -0.651 -2.676 -0.682; H -0.417 -2.661 -2.438; H 0.873 -3.250 -1.354; C 2.197 2.096 -0.020; N 1.225 1.314 0.701; C 1.068 1.717 2.085; H 3.173 2.037 0.473; H 1.887 3.146 -0.064; H 2.307 1.741 -1.043; H 0.243 1.183 2.559; H 0.865 2.791 2.148; H 1.976 1.488 2.653"}}, {"species": "TaCl3(NMe2)", "name": "trichloro(dimethylamido)tantalum", "formula": "C2H6Cl3NTa", "spin": "doublet", "⟨S²⟩_in_ωB97M-V": 0.753, "starts_relaxed": {"by the learned potential": 16, "by DFT, until clearly higher": 2}, "in_PBE0-D3(BJ)": {"bonds_to_the_centre": [{"ligand": "Cl", "count": 2, "distances_Å": {"Ta–Cl": 2.299}, "bond_order": 0.94, "relaxed_force_constant_N_per_m": 247, "ligand's_intrinsic_charge_e": -0.36}, {"ligand": "Cl", "count": 1, "distances_Å": {"Ta–Cl": 2.285}, "bond_order": 1.03, "relaxed_force_constant_N_per_m": 263, "ligand's_intrinsic_charge_e": -0.32}, {"ligand": "NMe2", "count": 1, "distances_Å": {"Ta–N": 1.918}, "bond_order": 1.19, "relaxed_force_constant_N_per_m": 422, "ligand's_intrinsic_charge_e": -0.11}], "angles_degrees": {"Cl–Ta–Cl": [105, 125], "Cl–Ta–N": [101, 121]}, "centre's_charge_e": {"intrinsic": 1.16, "Bader": 2.22}, "centre's_intrinsic_spin_population": 0.95, "dipole_moment_D": 3.79, "highest_filled_level_eV": -5.21, "orbital_gap_eV": 3.2, "zero_point_energy_kJ_per_mol": 224.3, "entropy_at_298_K_J_per_mol_K": 446, "strongest_harmonic_infrared_bands_[cm⁻¹,km/mol]": [[388, 168], [976, 83], [1204, 33], [3010, 86], [3081, 44]], "atoms_Å": "Ta 0.000 0.000 0.000; Cl -0.319 0.862 2.108; Cl -1.810 -1.346 -0.366; Cl 0.211 1.248 -1.919; C 2.207 -2.118 0.085; N 1.759 -0.749 0.158; C 2.823 0.211 0.388; H 2.697 -2.417 1.018; H 2.926 -2.247 -0.733; H 1.361 -2.781 -0.090; H 3.328 0.014 1.340; H 3.557 0.182 -0.423; H 2.425 1.231 0.434"}}, {"species": "NMe2", "name": "dimethylaminyl radical", "formula": "C2H6N", "smiles": "C[N]C", "spin": "doublet", "⟨S²⟩_in_ωB97M-V": 0.754}], "run_times": ["search over shapes, conformers and spins, with the learned potential OrbMol-v2, 3 runs (9 to 22 atoms): 11 to 226 s each on 4 vCPUs (AMD EPYC).", "PBE0-D3(BJ) relaxations and vibrations, in the DFT code (22 atoms): 564 s on 16 vCPUs (AMD EPYC).", "single points in four functionals, with PBE0's charges and bond orders, in the DFT code (22 atoms): 143 s on 16 vCPUs (AMD EPYC).", "PBE0-D3(BJ) relaxations and vibrations, in the DFT code (13 atoms): 1,024 s on 8 vCPUs (AMD EPYC).", "single points in four functionals, with PBE0's charges and bond orders, in the DFT code (13 atoms): 279 s on 8 vCPUs (AMD EPYC).", "PBE0-D3(BJ) relaxations and vibrations, in the DFT code (9 atoms): 16 s on 4 vCPUs (AMD EPYC).", "single points in four functionals, with PBE0's charges and bond orders, in the DFT code (9 atoms): 31 s on 4 vCPUs (AMD EPYC).", "PBE0 single points without and with spin–orbit coupling, in the DFT code, 2 runs (13 to 22 atoms): 45 to 110 s each on 8 vCPUs (AMD EPYC).", "CCSD(T) in a triple-zeta basis, and MP2 in a quadruple-zeta one, in the DFT code (22 atoms): 34 s on one H200.", "CCSD(T) in a triple-zeta basis, and MP2 in a quadruple-zeta one, in the DFT code, in which at least one calculation stopped for want of memory (13 atoms): 196 s on 16 vCPUs (AMD EPYC).", "CCSD(T) in a triple-zeta basis, and MP2 in a quadruple-zeta one, in the DFT code (13 atoms): 1,121 s on 32 vCPUs (AMD EPYC).", "PBE0 single points without and with spin–orbit coupling, in the DFT code (9 atoms): 23 s on 4 vCPUs (AMD EPYC).", "CCSD(T) in a triple-zeta basis, and MP2 in a quadruple-zeta one, in the DFT code (9 atoms): 28 s on 8 vCPUs (AMD EPYC).", "PBE0-D3(BJ) single points of the two unrelaxed fragments, in the DFT code (13 atoms): 37 s on 8 vCPUs (AMD EPYC)."]}